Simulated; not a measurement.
{"formula": "BaNiCuZn", "space_group": "R3m", "property": "relaxed structure and formation energy", "method": {"name": "r²SCAN", "program": "dft", "known_error": "On alloys and other crystals with few anions or none in our tests, it missed measured formation enthalpies by 0.05 eV per atom and volumes by 1.5% on average. Its competing phases and elements may have used any of our builds. Put on one zero, their energies agreed within 0.13 meV per atom in nine of ten, but about one magnetic run in fifty ended in another state."}, "notes": ["A learned potential took the relaxation's first steps, and DFT finished it. No distortion of lower symmetry was looked for, except any that an order of spins or orbitals brings, so the crystal may be unstable against one.", "The hull is built from a list of measured and predicted phases of these elements, in the same method. Most of those were relaxed by a learned potential and then loosely by DFT, which in a few left the potential's cell as it was.", "In our tests the cohesive energies of 22 transition metals missed by 0.4 eV per atom on average, and a compound carries its elements' errors in proportion.", "The states at the Fermi level are averaged over about 0.1 eV.", "The formation energy is relative to bcc Ba, ferromagnetic fcc Ni, fcc Cu and hcp Zn.", "Our list of phases has no other structure of this formula, so none was compared."], "structure": {"cell": {"a": 4.245, "c": 16.437}, "sites": [["Ba", "3a", 0, 0, 0], ["Ni", "3a", 0, 0, 0.1835], ["Cu", "3a", 0, 0, 0.8153], ["Zn", "3a", 0, 0, 0.5044]], "relaxed_in": "r²SCAN", "before_relaxation": {"source": "a calculated one from the Alexandria database", "space_group": "R3m", "cell": {"a": 4.298, "c": 16.6}, "sites": [["Ba", "3a", 0, 0, 0], ["Ni", "3a", 0, 0, 0.186], ["Cu", "3a", 0, 0, 0.8136], ["Zn", "3a", 0, 0, 0.505]]}}, "values": {"formation_energy_eV_per_atom": -0.136, "energy_above_hull_meV_per_atom": 10, "cohesive_energy_eV_per_atom": 3.15, "band_gap_eV": 0.0, "states_at_fermi_level_per_eV_per_atom": 0.51, "unenhanced_sommerfeld_coefficient_mJ_per_K2_per_mol_of_atoms": 1.19, "density_g_per_cm3": 6.31, "volume_Å3_per_atom": 21.37, "magnetic_order": "none", "dimensions_of_bonding": 3, "is_polar": true, "nearest_neighbours_Å": {"Ni–Zn": 2.46, "Cu–Zn": 2.48, "Ba–Ni": 3.02}, "neighbours": {"Ba": "4 Ni (1 at 3.02 and 3 at 3.47 Å), 4 Cu (1 at 3.04 and 3 at 3.46 Å) and 6 Zn (3 at 3.62 and 3 at 3.73 Å)", "Ni": "3 Zn at 2.46 Å, 3 Cu at 2.52 Å and 4 Ba (1 at 3.02 and 3 at 3.47 Å)", "Cu": "3 Zn at 2.48 Å, 3 Ni at 2.52 Å and 4 Ba (1 at 3.04 and 3 at 3.46 Å)", "Zn": "3 Ni at 2.46 Å, 3 Cu at 2.48 Å and 6 Ba (3 at 3.62 and 3 at 3.73 Å)"}, "lowest_mixture_of_other_formulas": [{"formula": "BaCu", "space_group": "P6_3/mmc", "share_of_atoms": 0.5, "formation_energy_eV_per_atom": -0.039, "structure_is_from": "the Materials Project"}, {"formula": "NiZn", "space_group": "P4/mmm", "share_of_atoms": 0.5, "formation_energy_eV_per_atom": -0.254, "structure_is_from": "the Materials Project"}], "energy_above_that_mixture_meV_per_atom": 10}, "notes_on_the_results": {"notes": ["No lower state came from starting with parallel or opposed spins."]}, "run_times": {"relaxation_and_ground_state": ["The learned potential PET-OMat, first guess at the structure, which DFT may not use (4 atoms): 9 s on 4 vCPUs (AMD EPYC).", "r²SCAN single point, 7 runs: from 8 s (4 atoms, 108 k-points, spin-polarised) to 25 s (8 atoms, 392 k-points, spin-polarised, light settings) on 4 vCPUs (AMD EPYC), summing to 91 s.", "r²SCAN single point, 2 runs (8 atoms, spin-polarised, light settings): 16 s (250 k-points) and 21 s (392 k-points) on 16 vCPUs (AMD EPYC).", "r²SCAN relaxation (4 atoms, 500 k-points, 5 steps): 15 s on 4 vCPUs (AMD EPYC).", "r²SCAN relaxation (4 atoms, 2,560 k-points, 5 steps): 20 s on 16 vCPUs (AMD EPYC).", "r²SCAN single point with band energies (4 atoms, 675 k-points, bands at 264 k-points): 23 s on 4 vCPUs (AMD EPYC).", "Together these used 24 vCPU-minutes."]}}